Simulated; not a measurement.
{"formula": "Ba2Ti5O9", "space_group": "Pmm2", "property": "altermagnetism and spin splitting", "method": {"name": "r²SCAN+U (U = 1.4 eV on Ti)", "program": "dft", "known_error": "Its classing of a given order agreed with a second analysis for all 137 antiferromagnets in our tests, so it is as sure as the calculated order and structure."}, "notes": ["The remaining notes are on the crystal's structure and ground state.", "r²SCAN+U can choose the wrong magnetic order, or give one to a crystal that really has none.", "A U can give moments to a compound with one d electron that really has none, as it does the metal SrVO₃, and VO₂, whose ions really pair.", "With a U, an order of the d orbitals can distort a crystal far more than it really does."], "caution": "The crystal's structure or ground state is in some doubt; see the notes after the results.", "structure": {"cell": {"a": 4.041, "b": 12.231, "c": 4.023}, "sites": [["Ba", "2g", 0, 0.3349, 0], ["Ti", "1a", 0, 0, 0.4984], ["Ti", "1c", 0.5, 0, 0.9988], ["Ti", "1d", 0.5, 0.5, 0.4855], ["Ti", "2h", 0.5, 0.1779, 0.4997], ["O", "1a", 0, 0, 0.9997], ["O", "1b", 0, 0.5, 0.511], ["O", "1d", 0.5, 0.5, 0.0204], ["O", "2g", 0, 0.1681, 0.5046], ["O", "2h", 0.5, 0.1683, 0.0076], ["O", "2h", 0.5, 0.3379, 0.5106]], "relaxed_in": "r²SCAN+U (U = 1.4 eV on Ti)", "starting_structure": "a calculated one, made by putting other elements into a structure from the Materials Project or the Crystallography Open Database and relaxing it with the learned potential PET-OMat"}, "values": {"is_altermagnet": false, "largest_spin_moment_within_a_sphere_μB": 0.68, "best_other_order_less_best_altermagnet_meV_per_magnetic_atom": -56}, "ground_state": {"method": "r²SCAN+U", "program": "dft", "energy_above_hull_meV_per_atom": 40, "magnetic_order": "antiferromagnetic"}, "notes_on_the_results": {"notes": ["In the calculated order, spins are opposed in half of the Ti1–Ti2 pairs at 2.85 Å and in all of the Ti1–Ti1 pairs at 4.02 Å. An element's sites are numbered as they come in the structure. The real crystal's pattern can be another.", "It isn't an altermagnet, since a translation takes one spin's atoms to the other's, which makes the two spins' bands the same at every k-point. Of the orders that were searched, the best altermagnet lies 56 meV per magnetic atom higher. That compares the best order of each sort on the structure and k-points of the search's rougher runs, and so leaves out what each gains by relaxing.", "The remaining notes are on the crystal's structure and ground state.", "The crystal's relaxation began in space group P4/mmm with 16 atoms in the primitive cell, and didn't keep that symmetry.", "The lowest calculated mixture of competing phases rests on the fitted energy of Ti, with which that metal's compounds are usually off by 0.1 eV for each of its atoms, and seldom by over 0.3. Alloys and other metal-rich compounds of Ti are left out in r²SCAN+U, and one of them might lower the mixture.", "Against the structure on which the magnetic orders were first compared, the lowest one's relaxation shifts atoms by up to 0.07 Å."]}}